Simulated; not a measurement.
{"formula": "Cs6OTe2", "space_group": "Fm-3m", "property": "spin–orbit splittings at the band edges", "method": {"name": "r²SCAN with spin–orbit coupling", "program": "dft", "known_error": "In our tests on 11 semiconductors with no atom heavier than tellurium, r²SCAN's split-off energies were typically 5% under the measured ones (in Carrier and Wei, arXiv:cond-mat/0403409), while its gaps are usually too narrow, and its spin splittings have had only one test against measurement (Sakano et al., arXiv:1205.3005)."}, "notes": ["The bands, and so the gap, were made self-consistent with spin–orbit coupling, with no atom moved.", "The crystal has an inversion, which with time reversal keeps every level twofold, so no band's spins are split.", "The remaining notes are on the crystal's structure and ground state.", "The gap in r²SCAN+rVV10 is typically 20 to 30% too narrow, by our tests.", "With spin–orbit coupling a gap in r²SCAN+rVV10 is usually too narrow, so it needn't be nearer the real one than the gap without."], "values": {"r²SCAN_gap_without_the_coupling_eV": 2.27, "r²SCAN_gap_with_the_coupling_eV": 2.05, "valence_top_at": "Γ", "conduction_bottom_at": "Γ", "valence_spin_splitting_meV": 0, "valence_spin_splitting_coefficient_α_eV_Å": 0, "conduction_spin_splitting_meV": 0, "conduction_spin_splitting_coefficient_α_eV_Å": 0}, "structure": {"cell": {"a": 11.398}, "sites": [["Cs", "24e", 0.2432, 0, 0], ["O", "4a", 0, 0, 0], ["Te", "8c", 0.25, 0.25, 0.25]], "relaxed_in": "r²SCAN+rVV10", "starting_structure": "a guess, made by putting other elements into another crystal's structure, and relaxing or resizing it with learned potentials"}, "ground_state": {"method": "r²SCAN+rVV10", "program": "dft", "energy_above_hull_meV_per_atom": 0, "magnetic_order": "none"}, "notes_on_the_results": {"notes": ["Without the coupling, the valence edge at Γ is a threefold level. With it, the second pair of levels there lies under 1 meV lower than the first, and the third 196 meV lower. The closest fit to one threefold level has a split-off energy of 196 meV. That doesn't count as a value, since without the coupling another level lies only 153 meV beyond it, and may be among those pairs.", "Without the coupling, the conduction edge isn't a threefold level that lies clear of the other bands, so it gets no split-off energy."]}, "run_times": {"this_property": ["r²SCAN single point, 2 runs (9 atoms): 3 s (3×3×3 k-mesh) and 9 s (5×5×5 k-mesh) on 4 vCPUs.", "r²SCAN single point with band energies, 2 runs (9 atoms, 3×3×3 k-mesh): 3 s (bands at 2 k-points) and 13 s (bands at 22 k-points) on 4 vCPUs.", "r²SCAN+SOC single point with band energies (9 atoms, 3×3×3 k-mesh, with a search for the band edges over many further k-points): 5 s on 16 vCPUs (AMD EPYC).", "Together these used 3.2 vCPU-minutes."]}}